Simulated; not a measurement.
{"property": "capture of carriers at a defect's level", "host": "β-Si₃N₄", "formula": "Si3N4", "space_group": "P6_3/m", "defect": "Al on a site of Si next to an interstitial O", "symbol": "Al_Si–O_i", "level": "(-2/-3)", "method": "Every value is calculated by DFT, and not measured, in our plane-wave PAW DFT code. Each is under its method's name: the screened hybrid HSE06; DD-r²SCAN, which is r²SCAN with a share of 1/ε∞ = 0.248 of unscreened exact exchange; the middle-range hybrid HISS; or plain r²SCAN, whose gap is too narrow. The cell has 168 sites, on r²SCAN's lattice, with one mean-value k-point and smooth cutoffs centred on 510 eV (HSE06 and HISS) and 540 eV (DD-r²SCAN and r²SCAN). Each charge's start came from a search of many sites, shapes and spins in r²SCAN and HSE06, on an earlier build. HSE06 relaxed those starts. To find two states that a downhill path joins, one charge's structure is then given the other charge and relaxed. Each method relaxed both states at those spins, and followed each along the line through the minima, with closed shells kept unpolarised. Lower electronic states were searched for at both minima's structures, and not at the other points. The points take a looser SCF tolerance than the default, which moved a test's energy by under 0.2 meV. Where the carrier leaves its orbital on the defect, the difference of the two curves is extended as a straight line. Levels have Kumagai and Oba's correction (Phys. Rev. B 89, 195205), and count from that method's own band edges. The ions beyond the cell are added, as a second vibration that a point charge displaces, to the relaxation energies, Huang–Rhys factors, light, barriers and cross-sections. Cross-sections follow Alkauskas, Yan and Van de Walle (Phys. Rev. B 90, 075202), on each method's anharmonic curves. All take HSE06's electron–phonon coupling with the bands within 26 meV of the edge, uncorrected for the cell's charge, and a point charge's Sommerfeld factor at HSE06's harmonic mean mass. That analysis is by our own code. There is no spin–orbit coupling, dispersion term, vibrational entropy or narrowing of the gap by vibrations.", "lab_check": {"result": "This kind missed most of the marks that were set before it was compared with measurements. Only its levels passed. The figures are HSE06's, mostly for Si, Ge and GaN, and no gate oxide or silicon nitride was checked.", "levels": "Passed in HSE06 and DD-r²SCAN, and missed in the other two. 55 of 57 were found, and missed by 0.13 eV on average (10% of the gap), and by up to 0.67. DD-r²SCAN's missed by 0.13, HISS's by 0.18 and r²SCAN's by 0.28. Differences within a host missed by 0.14 eV, which is 90% of their mean size, though those over 0.2 eV had the right sign in 93% of pairs. The only three in oxides (Ga₂O₃ and ZnO) were all about 0.4 eV too shallow (34 to 71% of their depth). HSE06's gaps of GaN and AlN are 8% too narrow, and the other hybrids' 5 to 16% too wide. Oxides' gaps may be further off.", "relaxation_energies": "Missed. 20 were too large by 0.17 eV on average (53% of the measured mean), as an offset and not a factor, and the other hybrids' were larger still. In GaN about 0.07 eV of that comes from how the measured ones are defined. Changes within a host were good to 28%, and those over 0.1 eV had the right sign in 96% of pairs. Ten phonon energies were 37% too low, largely as they leave out the ions beyond the cell.", "light": "Missed. All 16 energies were too low, by 0.45 eV on average (17%; DD-r²SCAN's missed by 12% and HISS's by 11%) and by up to 1.3 in ZnO, though changes over 0.2 eV within a host all had the right sign. Ten widths in GaN were within 11% on average, but their order was unreliable.", "cross_sections": "Missed badly. 30 of 44 got a value. The 16 that release under three times their relaxation energy were off by a median factor of 10, and by up to 10⁵. The other 14 were off by a median factor of about 6,000, and by up to 10¹⁰ or more, nearly all too low, as were all 7 at attractive centres.", "barriers": "Missed. The cross-sections' own had a value for only 11, which missed by 0.02 eV on average, or as much as their size. Of the 16 classical barriers on the curves, 8 were under 0.1 eV, and the rest were 0.12 to 2.3 eV. So a high barrier or a small cross-section here doesn't show that the real capture is slow."}, "known_error": "A random sample, of 69 levels of 25 defects, was repeated in HSE06 in a cell about twice as large, at one k-point. In gaps over 2 eV the levels moved by 0.3% of the gap on average, the relaxation energies by 1.5% of their mean and the barriers by 5% of theirs. In narrower gaps those were 1.3%, 7% and 27%, the last mostly in a few cases. Cross-sections typically moved under twofold, but at worst by over 10⁵ (in Ge). By the later, fuller set of those repeats, about one in nine distances between the minima, and one in seven Huang–Rhys factors, moved by 10% or more. Searching 26 crossings in all coordinates changed their barriers by about 20% of their mean, and lowered 5 by over 0.1 eV. In a small cell, VASP's HSE06 repeated 172 sums of the two relaxation energies to 0.3% of their mean in the wider gaps, and to 0.5% in the narrower. In one more it ended in another electronic state, and was 55% higher. A barrier that rests on an extended curve is rough. Searching 61 defects again, with three times the random moves, found a lower state at 7 of their 183 stable charges (4%).", "definitions": "Q is the mass-weighted distance along the straight line from the higher charge's minimum (x = 0) to the lower's (x = 1). A charge's relaxation energy is its energy at the other's structure above its own minimum. Its phonon energy is from the cell's curvature along Q about that minimum, and its Huang–Rhys factor counts the phonons in its relaxation. A barrier on the curves is the least classical energy at which the two states meet, with the carrier at its band's edge. Tunnelling or a crossing off the line can make a real activation energy far lower, and a repulsive centre's field adds to it. Marcus's is (released − λ)²/4λ, for the mean relaxation energy λ, where the two are within twofold. A capture is inverted if it releases more than the final charge's relaxation energy. Light's energies are vertical ones, between the level and that band's edge. They're given where they lie in the gap and both charges keep the carrier on the defect, and don't show that it glows. A width is at half height, for a Gaussian. It takes one vibration along the line for all those in the cell, and so is narrower than they would give wherever soft and stiff ones both take part. A cross-section is for direct capture by many phonons alone, into one final structure, and is the coefficient over √(3kT/m), with the density-of-states mass. It leaves out capture through excited or hydrogen-like states, other vibrations, Auger capture and light, so a real one can be far larger. The carrier is taken to be in its band, though many oxides trap holes by themselves. A host's atom between the sites, with an empty site beside it, has sometimes just swung aside by about 1 Å, with its bonds whole. A small v is a vacancy.", "notes_with_values_in_HSE06_unless_they_name_another_method": ["Some of these results are doubtful; see the notes after them."], "band_gap_eV": {"HSE06": 5.77, "DD-r²SCAN": 6.95, "HISS": 6.62, "r²SCAN": 4.99}, "level_above_valence_band_eV": {"HSE06": 2.23, "DD-r²SCAN": 2.87, "HISS": 2.79, "r²SCAN": 1.67}, "distance_between_the_minima_u½Å": {"HSE06": 1.12, "DD-r²SCAN": 1.11, "HISS": 1.1, "r²SCAN": 1.07}, "longest_move_of_an_atom_Å": {"HSE06": 0.11, "DD-r²SCAN": 0.11, "HISS": 0.12, "r²SCAN": 0.1}, "part_of_each_relaxation_energy_from_ions_beyond_the_cell_eV": 0.21, "states": [{"charge": -2, "net_spin_μB": 1, "structure_in_HSE06": "One Si lies between the sites, with 1 O at 1.58 Å and 3 N at 1.74 to 1.76 Å. One O lies between the sites, with 1 Si at 1.58 Å and 1 Al at 2.00 Å. One Al lies 0.40 Å from a 4-fold site of Si, with 4 N at 1.85 to 2.06 Å and 1 O at 2.00 Å. A 4-fold site of Si is empty, 1.21 Å from the Si, 2.80 Å from the O and 4.30 Å from the Al.", "relaxation_energy_eV": {"HSE06": 0.86, "DD-r²SCAN": 0.95, "HISS": 0.99, "r²SCAN": 0.64}, "phonon_energy_meV": {"HSE06": 66, "DD-r²SCAN": 69, "HISS": 71, "r²SCAN": 63}, "Huang_Rhys_factor": {"HSE06": 12.0, "DD-r²SCAN": 12.0, "HISS": 13.0, "r²SCAN": 8.5}}, {"charge": -3, "net_spin_μB": 0, "structure_in_HSE06": "One Si lies between the sites, with 1 O at 1.59 Å and 3 N at 1.74 to 1.76 Å. One O lies between the sites, with 1 Si at 1.59 Å and 1 Al at 1.98 Å. One Al lies 0.43 Å from a 4-fold site of Si, with 4 N at 1.85 to 2.09 Å and 1 O at 1.98 Å. A 4-fold site of Si is empty, 1.17 Å from the Si, 2.76 Å from the O and 4.27 Å from the Al.", "relaxation_energy_eV": {"HSE06": 0.95, "DD-r²SCAN": 1.01, "HISS": 1.04, "r²SCAN": 0.88}, "phonon_energy_meV": {"HSE06": 74, "DD-r²SCAN": 77, "HISS": 79, "r²SCAN": 73}, "Huang_Rhys_factor": {"HSE06": 12.0, "DD-r²SCAN": 12.0, "HISS": 12.0, "r²SCAN": 11.0}}], "electron_capture": {"reaction": "Al_Si–O_i(-2) + e⁻ → Al_Si–O_i(-3)", "centre": "repulsive", "energy_released_eV": {"HSE06": 3.53, "DD-r²SCAN": 4.08, "HISS": 3.84, "r²SCAN": 3.31}, "Marcus's_barrier_eV": {"HSE06": 1.9, "DD-r²SCAN": 2.45, "HISS": 1.96, "r²SCAN": 2.14}, "emitted_light_eV": {"HSE06": 2.58, "DD-r²SCAN": 3.07, "HISS": 2.79, "r²SCAN": 2.44}, "its_width_at_0_K_eV": {"HSE06": 0.66, "DD-r²SCAN": 0.69, "HISS": 0.7, "r²SCAN": 0.65}, "absorbed_light_that_frees_the_carrier_eV": {"HSE06": 4.4, "DD-r²SCAN": 5.03, "HISS": 4.82, "r²SCAN": 3.96}, "doubts_on_the_cross_section": "In HSE06 the capture releases over three times its relaxation energy, where one vibration gives far too little, and other routes usually take over. The coupling along the line is very weak, as it is where symmetry forbids it, so other vibrations, or a band just past the edge, may carry the capture. A point charge overstates the repulsion of so heavy or weakly screened a carrier.", "direct_multiphonon_cross_section_at_300_K_cm²": {"HSE06": "under 1e-24", "DD-r²SCAN": "under 1e-24", "HISS": "under 1e-24", "r²SCAN": "under 1e-24"}, "in_HSE06": {"coupling_eV_per_u½Å": 0.0003, "coupling_taken_at": "Al_Si–O_i(-3)", "Sommerfeld_factor_at_300_K": 1.1e-05}}, "hole_capture": {"reaction": "Al_Si–O_i(-3) + h⁺ → Al_Si–O_i(-2)", "centre": "attractive", "energy_released_eV": {"HSE06": 2.23, "DD-r²SCAN": 2.87, "HISS": 2.79, "r²SCAN": 1.67}, "barrier_rests_on_an_extended_curve_in": "HSE06, DD-r²SCAN, HISS and r²SCAN", "barrier_on_the_curves_eV": {"r²SCAN": "0.5 to 0.7, by where the extension begins"}, "Marcus's_barrier_eV": {"HSE06": 0.48, "DD-r²SCAN": 0.91, "HISS": 0.77, "r²SCAN": 0.27}, "emitted_light_eV": {"HSE06": 1.37, "DD-r²SCAN": 1.93, "HISS": 1.8, "r²SCAN": 1.03}, "its_width_at_0_K_eV": {"HSE06": 0.6, "DD-r²SCAN": 0.65, "HISS": 0.68, "r²SCAN": 0.46}, "absorbed_light_that_frees_the_carrier_eV": {"HSE06": 3.18, "DD-r²SCAN": 3.88, "HISS": 3.83, "r²SCAN": 2.55}, "doubts_on_the_cross_section": "An attractive centre often captures much faster through its hydrogen-like states.", "direct_multiphonon_cross_section_at_300_K_cm²": {"HSE06": 1.3e-16, "DD-r²SCAN": 3.1e-19, "HISS": 3.8e-18}, "its_range_among_the_hybrids_in_decades": 2.6, "in_HSE06": {"coupling_eV_per_u½Å": 0.062, "coupling_taken_at": "Al_Si–O_i(-2)", "Sommerfeld_factor_at_300_K": 62.0, "coefficient_at_300_K_cm³_per_s": 1.6e-09, "cross_section_cm²": {"150 K": 1.9e-16, "450 K": 1.7e-16}, "its_activation_energy_near_300_K_eV": 0.0}}, "agreement_between_methods": {"the_level_lies": {"in the gap's lower half": "HSE06, DD-r²SCAN, HISS and r²SCAN"}, "the_lower_barrier_on_the_curves_is": {"the hole's": "HSE06, DD-r²SCAN and HISS"}, "the_electron's_capture_is": {"inverted": "HSE06, DD-r²SCAN, HISS and r²SCAN"}, "the_hole's_capture_is": {"inverted": "HSE06, DD-r²SCAN, HISS and r²SCAN"}, "range_of_λ_among_the_hybrids_as_percent_of_its_mean": 11}, "atoms_in_HSE06": {"orbital_that_takes_the_carrier": "By Löwdin's projections at x = 0.5 and one k-point, which can make like atoms differ, it has 68% on N4 (mostly p), 6% on N9 (mostly p) and 6% on N10 (mostly p), and 2% on the half of the atoms that is furthest from the defect.", "bonds_and_near_distances_that_change_most_Å_from_-2_to_-3": ["Si3–N4 1.721 → 1.626", "Si2–N4 1.722 → 1.627", "Si3–N14 1.733 → 1.772", "Si2–N12 1.733 → 1.770", "Si2–N13 1.734 → 1.771", "Si3–N11 1.731 → 1.766"], "columns": "atom | place at x = 0, in Å from the defect's middle | move to x = 1, in Å | moments at x = 0 and 1, in μB | Bader charges likewise", "nearest_atoms": ["Si1 | 0.47 -0.74 0.00 | 0.04 -0.02 0.00 | 0.00 0.00 | 3.21 3.21", "O1 | -0.89 0.07 0.00 | 0.03 -0.01 0.00 | 0.00 0.00 | -1.67 -1.67", "Al1 | -1.09 2.05 0.00 | 0.01 -0.03 0.00 | 0.00 0.00 | 2.53 2.53", "N1 | 0.04 -2.43 0.00 | 0.00 -0.01 0.00 | 0.00 0.00 | -2.40 -2.40", "N2 | 1.38 -0.34 -1.46 | 0.01 0.00 -0.01 | 0.00 0.00 | -2.40 -2.40", "N3 | 1.38 -0.34 1.45 | 0.01 0.00 0.01 | 0.00 0.00 | -2.40 -2.40", "N4 | 2.96 -2.48 0.00 | -0.01 0.02 0.00 | 0.68 0.00 | -1.69 -2.31", "N5 | 0.76 1.97 0.00 | 0.01 0.00 0.00 | 0.00 0.00 | -2.39 -2.39", "N6 | -2.04 1.96 -1.58 | 0.01 -0.01 0.00 | 0.00 0.00 | -2.40 -2.40", "N7 | -2.04 1.96 1.58 | 0.01 -0.01 0.00 | 0.00 0.00 | -2.40 -2.40", "N8 | -0.91 4.11 0.00 | 0.00 -0.01 0.00 | 0.00 0.00 | -2.36 -2.36", "Si2 | 4.51 -1.73 0.00 | -0.09 -0.04 0.00 | 0.05 0.00 | 3.18 3.18", "Si3 | 2.68 -4.18 0.00 | 0.00 0.11 0.00 | 0.05 0.00 | 3.19 3.18", "N9 | 2.88 -2.40 -2.81 | 0.00 0.00 -0.10 | 0.06 0.00 | -2.36 -2.39", "N10 | 2.87 -2.40 2.82 | 0.00 0.00 0.10 | 0.05 0.00 | -2.36 -2.39", "N11 | 1.86 -4.65 -1.45 | 0.00 0.01 0.00 | 0.01 0.00 | -2.39 -2.40", "N12 | 5.33 -2.18 -1.46 | 0.00 0.01 0.00 | 0.02 0.00 | -2.39 -2.40", "N13 | 5.33 -2.18 1.46 | 0.01 0.01 0.00 | 0.02 0.00 | -2.39 -2.40", "N14 | 4.23 -4.95 0.00 | -0.01 0.00 0.00 | 0.00 0.00 | -2.41 -2.40"]}, "curves_in_HSE06": {"columns": "x | Q in u½Å | the cell's energy in eV above its own minimum, of Al_Si–O_i(-2) | of Al_Si–O_i(-3). Brackets mark a point that the curve leaves out, as one charge's electrons are changing their state there or before it, and a dash one that wasn't obtained.", "points": ["-2.11 | -2.35 | 2.585 | 6.191", "-1.52 | -1.70 | 1.388 | 4.254", "-0.98 | -1.09 | 0.590 | 2.724", "-0.46 | -0.52 | 0.135 | 1.544", "0.00 | 0.00 | 0.000 | 0.745", "0.25 | 0.28 | 0.041 | 0.427", "0.50 | 0.56 | 0.163 | 0.193", "0.75 | 0.84 | 0.369 | 0.049", "1.00 | 1.12 | 0.656 | 0.000", "1.42 | 1.59 | (1.194) | 0.149", "1.84 | 2.06 | – | 0.613", "2.26 | 2.52 | – | 1.414", "2.68 | 2.99 | – | 2.617"]}, "host_crystal": {"primitive_cell_Å": ["0.0000 0.0000 -2.9061", "3.8027 -6.5865 0.0000", "-7.6055 0.0000 0.0000"], "supercell_matrix": [[0, 2, 1], [0, 1, -1], [-4, -1, 0]], "nearest_image_Å": 13.2, "means_over_directions_in_r²SCAN": {"optical_permittivity": 4.02, "static_permittivity": 7.75, "mean_longitudinal_optical_phonon_meV": 130}, "masses_of_one_band_and_valley_in_HSE06": {"electron": {"density_of_states": 0.71, "harmonic_mean": 0.47}, "hole": {"density_of_states": 1.0, "harmonic_mean": 0.96}}}, "notes_on_the_results": {"notes_with_values_in_HSE06_unless_they_name_another_method": ["This Al_Si–O_i(-2) lies 0.40 eV above the lowest that was found at that charge, and so is metastable. The level between the two charges' lowest states is at 2.63 eV from the valence band's edge.", "Al_Si–O_i(-2) is never the lowest charge (a negative U), by at least 0.34 eV: -1 and -3 are equal at 2.97 eV from the valence band's edge.", "In the search for starts this pair at -2 and -3 lay above its separated parts at every Fermi level, so there it isn't bound, and would last only while they can't move."]}, "run_times": ["HSE06 relaxation and search for lower electronic states in our DFT code, 4 runs (169 atoms): 18 to 31 s each on one H100.", "HSE06 in our DFT code: both charges' relaxations, the points of both curves, and the searches for lower electronic states (169 atoms): 123 s on one H100.", "HSE06 relaxation of the perfect supercell, and band edges in the primitive cell, in our DFT code (168 atoms): 12 s on one H200.", "HSE06 electron–phonon couplings with the band edges in our DFT code (169 atoms): 128 s on one H100.", "DD-r²SCAN in our DFT code: both charges' relaxations, the points of both curves, and the searches for lower electronic states (169 atoms): 184 s on one H100.", "DD-r²SCAN relaxation of the perfect supercell, and band edges in the primitive cell, in our DFT code (168 atoms): 16 s on one H200.", "HISS in our DFT code: both charges' relaxations, the points of both curves, and the searches for lower electronic states (169 atoms): 184 s on one H100.", "HISS relaxation of the perfect supercell, and band edges in the primitive cell, in our DFT code (168 atoms): 27 s on one H200.", "r²SCAN in our DFT code: both charges' relaxations, the points of both curves, and the searches for lower electronic states (169 atoms): 813 s on 32 vCPUs (AMD EPYC 9755).", "r²SCAN relaxation of the perfect supercell, and band edges in the primitive cell, in our DFT code (168 atoms): 9 s on 32 vCPUs (AMD EPYC)."]}